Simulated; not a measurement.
{"film": "amorphous In–Ga–Zn oxide (In:Ga:Zn = 3:1:1)", "defect": "one added H", "method": "Plane-wave PAW DFT in VASP 6.6.1, with the potentials In_d, Ga_d_GW, Zn, O and H, at 450 eV, in a periodic amorphous cell of about 72 metal atoms, made self-consistent at the one k-point (¼, ¼, ¼). Each run begins with a rough one in PBEsol, which in a charged cell gives a BRMIX warning, as it starts from neutral atoms. Every run is a single point at a structure that r²SCAN relaxed in our DFT code, in a cell that a learned potential had quenched. A defect's structure is a minimum from a search about one site. It needn't be the lowest there, nor its charge the stable one. The cell has one defect for about 100 O, and a uniform background cancels any charge. Its O are matched to the perfect film's by the least movement, which also names any vacant site, and a distance from the defect is from the nearest of that site and its H. r²SCAN and LAK are meta-GGAs, and HSE06 is a screened hybrid. A quadrupole coupling, as NMR sees it, is C_Q = eQV_zz/h, where V_zz is the largest principal value in size of the electric field gradient at the nucleus, with the atoms at rest and no spin. η is that tensor's asymmetry, from 0 to 1, and near 1 the sign of C_Q means little. Q is 2.85783 for ²H, −25.58 for ¹⁷O, 772 for ¹¹⁵In, 107 for ⁷¹Ga and 122 for ⁶⁷Zn, in mb (Pyykkö, Mol. Phys. 116, 1328, 2018), the last good to 8%. The cores are frozen, so their polarisation is left out. The atoms described are any H, any hydroxyl's O, the nearest metal to any H on metal and, where electrons are trapped, the nearby metal or pair of metals whose spheres gain most s electrons in r²SCAN. Beside an H, those must also match the metals that hold the electrons in our DFT code. If that leaves no O or no metal, the most changed one is added, which is that within 4 Å whose 1s level the defect moves most, up or down. In, Ga and Zn count as bonded to O within 2.65, 2.35 and 2.5 Å, and to H within 2.45, 2.2 and 2.25, and H to O within 1.3.", "film's_making": "The film is modelled by 8 cubic, periodic and stoichiometric cells of 168 atoms, with no surface and no hydrogen of their own. A learned potential cooled each from a melt, at 10 K/ps from 1,900 to 700 K, at no pressure. r²SCAN relaxed the cells to zero pressure, though a cube keeps a shear stress of about 1 GPa, and aged them: it put a vacancy (neutral, and +2) or a proton at each O, or a hydride beside each metal atom, relaxed, undid that and relaxed again, and kept any form that was over 0.04 eV lower with no O–O or metal–metal bond. A wider search can still find lower ones. A sputtered or ALD film isn't made so, and its structure may differ.", "known_errors": "Against PySCF's r²SCAN with all electrons in 11 small molecules, the gradients at In, Ga and Zn were on average 10 to 12% too small with the usual potentials, and 2 to 4% with semicore ones, which free the next s and p shells. With either they were about 4% too small at O, and 3% too large at H. In four cells of amorphous InGaZnO₄, semicore potentials raised In's by 10%, Ga's by 9% and Zn's by 4%. No value here is corrected for that. In five defects' cells with the usual potentials, a cutoff of 600 eV or four k-points moved an element's in r²SCAN by under 1% on average. No larger cell was tried, and no second code has repeated a film.", "lab_check": "Against seven measured couplings of Zn, Ga and O in crystalline oxides and hydroxides, r²SCAN's median miss was 20%, which misses our bar of 15%, LAK's 20% and HSE06's 18%. r²SCAN's were 20 to 26% too small at three Ga, 43% at the one Zn, and up to 17% too large at three O. With semicore potentials, which we tried afterwards, its median miss was 18%. We found none at In or H, or in a film.", "series": "Quadrupole couplings: added H atoms in amorphous In–Ga–Zn oxide (In:Ga:Zn = 3:1:1)", "cell": {"name": "cell 4, site 93", "atoms_with_no_defect": "In42 Ga14 Zn14 O98", "side_Å": 13.01, "film's_density_g/cm³": 6.27}, "charge": "−1", "hydrogen_is": "a hydroxyl", "atoms_within_4_Å_of_the_defect_or_described_below,_by_their_numbers_in_this_cell,_xyz_in_Å": "H 168: 0.00 0.00 0.00; O 74: -0.67 0.45 -0.54; O 156: 0.07 0.74 2.01; Ga 50: -1.32 1.63 0.98; O 141: -1.13 -1.90 0.84; O 76: 2.24 0.82 -0.31; In 30: -1.80 -1.35 -1.04; In 9: 0.72 1.87 -1.54; In 16: 0.24 -1.30 2.43; O 120: 0.14 2.87 0.33; Ga 48: 2.71 -0.96 -0.48; O 93: 2.26 -1.53 1.22; In 29: 1.76 1.91 1.48; O 143: 0.67 0.43 -3.10; O 129: 1.76 -2.10 -1.66; O 82: -2.83 0.40 1.69; O 99: -2.66 2.37 -0.25; O 149: -3.76 -0.71 -1.03; In 15: -1.58 -1.85 -3.71", "about_this_form": ["In r²SCAN this form's highest filled level lies over the conduction edge or within 0.3 eV of it, so in a larger cell the band may take its electrons.", "Its H is bonded as at charge +1, and metals nearby trap the two further electrons. Except in Ga-rich films with no In, such forms nearly always lie over their site's form at +1 in HSE06, even with the Fermi level at the conduction edge.", "The film doesn't go back once this defect is undone, so its changes include a lasting rearrangement."], "nuclei": [{"nucleus": "²H of atom 168", "is": "a hydroxyl's H", "neighbours_(and_how_many_O_each_metal_has)": "nearest O at 0.971 and 2.14 Å; its O has Ga at 2.03 Å (6 O), In at 2.18 Å (4 O), In at 2.22 Å (6 O)", "C_Q_MHz": {"r²SCAN": 0.28, "LAK": 0.28, "HSE06": 0.283}, "η": {"r²SCAN": 0.03, "LAK": 0.04, "HSE06": 0.03}}, {"nucleus": "¹⁷O of atom 74", "is": "a hydroxyl's O", "neighbours_(and_how_many_O_each_metal_has)": "Ga at 2.03 Å (6 O), In at 2.18 Å (4 O), In at 2.22 Å (6 O); H at 0.971 Å", "from_the_defect_Å": 0.97, "in_the_perfect_film": "In at 2.06 Å (5 O), In at 2.15 Å (6 O), In at 2.21 Å (6 O)", "moved_from_there_Å": 2.62, "in_the_perfect_film_in_r²SCAN": {"C_Q_MHz": 3.75, "η": 0.93}, "C_Q_MHz": {"r²SCAN": -5.75, "LAK": -6.2, "HSE06": -5.69}, "η": {"r²SCAN": 0.33, "LAK": 0.26, "HSE06": 0.34}}, {"nucleus": "¹¹⁵In of atom 15", "is": "a metal with a share of the trapped electrons", "neighbours": "O at 2.11, 2.16, 2.26 and 2.28 Å; nearest metal In at 2.72 Å", "from_the_defect_Å": 4.43, "in_the_perfect_film": "O at 2.11, 2.15, 2.16, 2.16, 2.18 and 2.23 Å; nearest metal Ga at 2.91 Å", "moved_from_there_Å": 0.25, "s_electrons_gained_in_r²SCAN": 0.17, "in_the_perfect_film_in_r²SCAN": {"C_Q_MHz": 170, "η": 0.8}, "C_Q_MHz": {"r²SCAN": -277, "LAK": -299, "HSE06": -304}, "η": {"r²SCAN": 0.56, "LAK": 0.51, "HSE06": 0.54}}, {"nucleus": "¹¹⁵In of atom 30", "is": "a metal with a share of the trapped electrons", "neighbours": "O at 2.06, 2.07, 2.18 and 2.18 Å; nearest metal In at 2.72 Å", "from_the_defect_Å": 2.48, "in_the_perfect_film": "O at 2.01, 2.06, 2.10, 2.29 and 2.33 Å; nearest metal In at 3.13 Å", "moved_from_there_Å": 0.42, "s_electrons_gained_in_r²SCAN": 0.06, "in_the_perfect_film_in_r²SCAN": {"C_Q_MHz": -351, "η": 0.39}, "C_Q_MHz": {"r²SCAN": -201, "LAK": -211, "HSE06": -214}, "η": {"r²SCAN": 0.81, "LAK": 0.75, "HSE06": 0.8}}], "other_atoms_within_4_Å": {"columns": "the atom (and its neighbours), its distance from the defect in Å, C_Q in MHz in the perfect film in r²SCAN, the same here in r²SCAN, LAK and HSE06, and η here in r²SCAN", "rows": ["O 156 (In2Ga) 2.14 5.52 5.04 4.73 5.22 0.58", "Ga 50 (6 O, was 4 O) 2.32 -14.7 -11.6 -11.8 -12.1 0.28", "O 141 (In3) 2.37 5.70 5.68 5.30 5.94 0.20", "O 76 (In2Ga) 2.41 4.82 -5.06 -4.81 -5.21 0.95", "In 9 (6 O, was 5 O) 2.53 211 104 104 110 0.53", "In 16 (6 O) 2.76 -270 -271 -268 -284 0.19", "O 120 (In3Ga) 2.90 2.61 -1.34 -1.28 -1.39 0.97", "Ga 48 (4 O) 2.91 -13.0 -15.3 -15.2 -15.9 0.97", "O 93 (In2Ga, was In3Ga) 2.99 2.94 3.95 3.71 4.18 0.27", "In 29 (5 O, was 6 O) 2.99 -174 298 294 310 0.27", "O 143 (In3) 3.20 5.33 5.38 4.98 5.76 0.20", "O 129 (In3Ga) 3.20 -2.99 -3.32 -3.16 -3.42 0.50", "O 82 (In2Ga, was In3) 3.32 4.86 1.47 1.42 -1.50 0.90", "O 99 (In2GaZn, was In3Ga) 3.57 -2.93 1.69 1.49 1.87 0.70", "O 149 (In3, was In4) 3.96 2.57 3.83 3.52 4.08 0.75"]}, "run_times": ["r²SCAN ground state, with core levels and field gradients, in VASP, 2 runs (168 to 169 atoms): 345 to 842 s each on 16 vCPUs (AMD EPYC).", "LAK ground state, with core levels and field gradients, in VASP (169 atoms): 580 s on 16 vCPUs (AMD EPYC).", "HSE06 ground state, with core levels and field gradients, in VASP (169 atoms): 3,046 s on 16 vCPUs (AMD EPYC)."]}